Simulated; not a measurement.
{"formula": "RuRhGa2", "space_group": "Fm-3m", "property": "surface energy and work function", "of": {"face": "(1 1 1)", "termination": "half a plane of Rh, with Ga at 0.86 Å beneath it as cut"}, "method": {"name": "r²SCAN on a slab", "program": "dft", "known_error": "In our r²SCAN tests, work functions were 0.2 eV too low on average and up to 0.7 (37 faces of 16 crystals), and five elements' mean surface energies within 21% of measurement; compounds' are untested."}, "notes": ["The surface stress is rough: in our test on one face of a metal, it went from 0.8 to 1.9 N/m with the mesh and the thickness.", "The cut leaves half of one plane on each side, and a face that ends in a whole plane can have very different values.", "The cut breaks 25.7 Rh–Ga (2.59 Å), 19.3 Ga–Ga (3.00 Å), 19.3 Ru–Rh (3.00 Å) and 12.9 Ru–Ga (2.59 Å) bonds per nm², for the two new faces together.", "The slab is bare and stoichiometric. A learned potential (PET-OMat) chose its cut and starting positions, from which r²SCAN relaxed it. A reconstruction may have been missed, and no other thickness was tried."], "structure": {"cell": {"a": 5.991}, "sites": [["Ru", "4a", 0, 0, 0], ["Rh", "4b", 0.5, 0.5, 0.5], ["Ga", "8c", 0.25, 0.25, 0.25]], "relaxed_in": "r²SCAN", "starting_structure": "a calculated one from the Open Quantum Materials Database", "slab": {"atoms": 40, "thickness_A": 17.3, "surface_cell": {"a": 4.24, "b": 7.34, "gamma": 90.0}}}, "values": {"surface_energy_J_per_m2": 2.2, "work_function_eV": 4.78, "tensile_surface_stress_averaged_over_directions_N_per_m": 2.5, "outer_atoms_move_out_from_slab_middle_A": {"Rh": -0.27}}, "ground_state": {"method": "r²SCAN", "program": "dft", "energy_above_hull_meV_per_atom": 0, "magnetic_order": "none"}, "notes_on_the_results": {"notes": ["Another cut of this face gives 2.28 J/m², as the mean of its two sides."]}, "run_times": {"this_property": ["The learned potential PET-OMat, first guess at the structure, which DFT may not use (4 atoms): 8 s on 4 vCPUs (AMD EPYC).", "The learned potential PET-OMat, screening and relaxations of candidate slabs, 3 runs (at most 112 atoms): from 19 s (1 face) to 38 s (7 faces) on 16 vCPUs (Intel Xeon), summing to 76 s.", "r²SCAN relaxation in a fixed cell, 4 runs (cell with vacuum): from 16 s (20 atoms, 81 k-points, 4 steps) to 42 s (40 atoms, 45 k-points, 4 steps) on 16 vCPUs, summing to 96 s.", "r²SCAN single point, 5 runs: from 16 s (20 atoms, 169 k-points, cell with vacuum) to 71 s (40 atoms, 104 k-points, cell with vacuum) on 16 vCPUs (AMD EPYC), summing to 2.7 min.", "r²SCAN single point, 3 runs (4 atoms): from 30 s (3,211 k-points) to 53 s (4,030 k-points) on 4 vCPUs (AMD EPYC), summing to 2.0 min.", "Together these used 98 vCPU-minutes.", "These runs were for 4 cuts of its faces together."]}}